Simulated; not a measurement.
{"formula": "CaSn3Se4", "space_group": "Pm", "property": "effective masses", "method": {"name": "r²SCAN+rVV10 without spin–orbit coupling or phonons, as the bare bands' conductivity masses, averaged over each edge's carriers at 300 K", "program": "The DFT code and BoltzTraP2 26.3.1", "known_error": "In our tests against HSE06 with spin–orbit coupling, r²SCAN's mean masses were 8% off for the electrons of 12 semiconductors and 13% off for the holes of nine, which were mostly too light."}, "notes": ["A carrier's mass is the harmonic mean over directions.", "The distance to the next band is the least at one k-point, among the states within 0.1 eV of the edge.", "Spin–orbit coupling on its heavy atoms can change the masses markedly.", "Coordinates of k are in the reciprocal axes of the conventional cell."], "caution": "The crystal's structure or ground state is in some doubt; see the notes after the results.", "structure": {"cell": {"a": 4.314, "b": 4.197, "c": 11.948, "beta": 96.36}, "sites": [["Ca", "1a", 0, 0, 0], ["Sn", "1a", 0.1027, 0, 0.5094], ["Sn", "1b", 0.4648, 0.5, 0.7503], ["Sn", "1b", 0.5771, 0.5, 0.2527], ["Se", "1a", 0.1198, 0, 0.2547], ["Se", "1a", 0.8923, 0, 0.7557], ["Se", "1b", 0.4962, 0.5, 0.9849], ["Se", "1b", 0.6787, 0.5, 0.4835]], "relaxed_in": "r²SCAN+rVV10", "starting_structure": "a calculated one from the Open Quantum Materials Database"}, "values": {"electron_mass_mₑ": 0.2, "electron_masses_by_direction_mₑ": {"along b": 0.15, "at 2° from a": 0.19, "at 2° from the normal to the ab plane": 0.32}, "electron_density_of_states_mass_mₑ": 0.33, "effective_density_of_conduction_states_at_300_K_per_cm3": 4.7e+18, "conduction_bottom_at": "near k = (0, 0.41, 0)", "distance_to_the_next_conduction_band_eV": 0.41, "hole_mass_mₑ": 0.18, "hole_masses_by_direction_mₑ": {"along b": 0.12, "at 4° from the normal to the bc plane": 0.15, "at 4° from c": 0.5}, "hole_density_of_states_mass_mₑ": 0.3, "effective_density_of_valence_states_at_300_K_per_cm3": 4.1e+18, "valence_top_at": "near k = (0.44, 0, −0.32)", "distance_to_the_next_valence_band_eV": 0.18}, "ground_state": {"method": "r²SCAN+rVV10", "program": "dft", "energy_above_hull_meV_per_atom": 43, "magnetic_order": "none"}, "notes_on_the_results": {"notes": ["The remaining notes are on the crystal's structure and ground state.", "In r²SCAN+rVV10, a gap as narrow as this crystal's is often half the real one, or less."]}, "run_times": {"this_property": ["r²SCAN+rVV10 single point with band energies, 5 runs (8 atoms, 100 k-points): from 15 s (bands at 75 k-points) to 24 s (bands at 271 k-points) on 16 vCPUs (AMD EPYC), summing to 91 s.", "r²SCAN+rVV10 single point with band energies (8 atoms, 100 k-points, bands at 1 k-point): 15 s on 4 vCPUs (AMD EPYC).", "BoltzTraP2, band interpolation and Boltzmann transport (8 atoms, 5 bands, 577 irreducible k-points): 5 s on 4 vCPUs (Intel Xeon).", "Together these used 26 vCPU-minutes."]}}